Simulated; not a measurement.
{"formula": "Sr2PtAgN", "space_group": "P4/mmm", "property": "electric field gradients and quadrupole couplings", "method": {"name": "r²SCAN", "program": "dft", "known_error": "In our tests on 74 crystals, 83 quadrupole couplings of various elements lay typically 10% from the measured ones, and within 25% four times in five, though small ones can be far off."}, "notes": ["The gradients are for atoms at rest. Vzz is the tensor's principal value of largest size. A coupling is the size of eQVzz/h, for the isotope's tabulated quadrupole moment Q (Stone, IAEA, INDC(NDS)-0833, 2021).", "Spin–orbit coupling is left out, which can move the gradients at and beside Pt. In our tests it moved some heavy elements' by next to nothing, and Bi's in Bi₂Se₃ by over half."], "caution": "Some of these results are doubtful; see the notes after them.", "values": {"sites": {"Sr": {"Vzz_1e21_V_per_m2": -9.87, "asymmetry": 0.12, "isotope": "87Sr", "quadrupole_coupling_size_MHz": 72.8, "highest_NQR_line_MHz": 12.1}, "Pt": {"Vzz_1e21_V_per_m2": null}, "Ag": {"Vzz_1e21_V_per_m2": -5.41, "asymmetry": 0.0}, "N": {"Vzz_1e21_V_per_m2": 0.13, "asymmetry": 0.0, "Vzz_axis": "along c (towards a neighbouring Pt)", "isotope": "14N", "quadrupole_coupling_size_MHz": 0.062, "highest_NQR_line_MHz": 0.047}}}, "structure": {"cell": {"a": 5.421, "c": 3.847}, "sites": [["Sr", "2e", 0, 0.5, 0.5], ["Pt", "1a", 0, 0, 0], ["Ag", "1c", 0.5, 0.5, 0], ["N", "1b", 0, 0, 0.5]], "relaxed_in": "r²SCAN", "starting_structure": "a calculated one from the Alexandria database"}, "ground_state": {"method": "r²SCAN", "program": "dft", "energy_above_hull_meV_per_atom": 75, "magnetic_order": "none"}, "notes_on_the_results": {"notes": ["In 10²¹ V/m², Vzz comes out as −37.7 (asymmetry 0.00) at Pt. That isn't given as a value, since it's what is left of large parts that cancel, on which our codes have disagreed.", "At N, a coarser mesh of k-points changes the gradient by 13%.", "By Löwdin's projections, N's p orbital along the axis of Vzz holds 1.39 electrons, and the two across it 1.41 each on average. These counts move charge from anions to cations, so they compare only between sites with like neighbours, and to about 0.03 electron. In our tests an imbalance of under 0.2 electron followed the gradient poorly.", "At Sr and Ag, a coarser mesh of k-points may change the gradient by up to a quarter, or by 0.04 × 10²¹ V/m² where it is small."]}, "run_times": {"this_property": ["r²SCAN single point with electric field gradients, 2 runs (5 atoms): 14 s (1,620 k-points) and 25 s (3,388 k-points) on 4 vCPUs (AMD EPYC).", "r²SCAN single point (5 atoms, 784 k-points): 10 s on 4 vCPUs (AMD EPYC).", "Together these used 3.3 vCPU-minutes."]}}